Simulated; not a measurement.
{"material": "amorphous TiO₂", "defect": "Re in place of Ti", "method": "These results are calculated by density functional theory, in the hybrid HSE06 unless a key names another functional. The film is modelled by 6 periodic cells, with no surface, which were chosen from 8 for a low energy and a wide gap. First the learned potential PET-MAD-S 1.6 quenched them from the melt at about 50 K/ps, with springs to keep hot anions from pairing. r²SCAN then aged each by keeping whichever of over 100 local disturbances lowered it, and r²SCAN+rVV10 relaxed it to zero stress. Plain r²SCAN then relaxed its atoms once more. Each site is a random Ti atom of a cell. The film only relaxes about the defect, and isn't melted or annealed with it, so an impurity that was there during growth may be bonded otherwise. Our plane-wave PAW DFT code relaxed each charge at fixed volume and spin, first in r²SCAN (500 eV) from distorted starts and from the neighbouring charges' structures, and then in HSE06 (450 eV) from the best of those, at Γ. Spin–orbit coupling and zero-point motion are left out. Charged cells have Kumagai and Oba's correction, and vertical levels that of Gake et al., both in our own code, with the film's dielectric constants from perturbation theory in r²SCAN, at Γ in one to three of its cells.", "known_error": "In our tests, mostly on vacancies, H and main-group guests in oxides and nitrides, a site's thermodynamic level in HSE06 moved by 0.05 eV in VASP at the same structures (root mean square), by 0.2 in a cell four times as large, and by 0.2 with 60% more starts, which moved a mean of six sites by 0.1. Most hardly moved, and a few by 1 eV or more. Those starts moved HSE06's vertical levels by 0.4 eV, and formation energies in both HSE06 and r²SCAN by 0.2, apart from two sites in Si₃N₄. Where we compared them, HSE06's gaps of such cells lay from about 1.5 eV under measured ones (SiO₂ and AlN) to about 1 over (Nb₂O₅), so whether a level near an edge is in a real film's gap isn't settled.", "check_against_measurements": "In HSE06, eleven vertical levels in amorphous oxides were 0.9 eV from measured absorption, photoemission and detrapping energies (root mean square), which misses our bar of 0.6, though an absorption also has the attraction that these leave out. The error in a change was 1.2 eV, against 2.1 for predicting none. HSE06's thermodynamic levels in two silicate glasses failed against redox potentials in melts: under 80% of pairs were in order, and changes were worse than predicting none. A melt compensates each charge and these cells don't, and the errors follow the defect's charge, by about 1 eV for each unit.", "definitions": "A level is the Fermi level at which two relaxed charges are equal in energy, whatever barrier lies between them. A vertical level keeps the atoms of its first charge, and has no attraction between electron and hole. Each method's edges are its own highest filled and lowest empty levels of the same cell with nothing added. They can be tail states, and they and the film's own traps can lie on the miscoordinated atoms that a fast quench leaves. U is the level at which a charge gains an electron less that at which it loses one. It is given only at sites where every carrier is on or beside the defect, and the spin on the Re changes in both steps with no bond between anions made or broken, so its mean needn't be the difference of the mean levels. A carrier counts as spread if under about half of it lies in a sphere of 15 atoms' volume. So small a cell can't hold a shallow, hydrogen-like state. A state with no unpaired electron is spin-restricted. Each method has its own state of each charge, which is the lowest that it found, except that one with a spread carrier has to be 0.7 eV lower to count, and one with a carrier trapped elsewhere 0.5 eV. Charges that weren't tried can be lower, as the film itself can trap further carriers. A bond is any contact within 0.45 Å of the covalent radii's sum that no third atom bridges at over 80°. Formation energies have the Fermi level at the method's own valence edge, and exchange atoms with hcp Re and ω-Ti. They leave out what the glass itself gained, where undoing the defect shows a gain. If the Re held all the change, its formal valence would be the charge plus 4. An atom's spin or share is that in its Voronoi cell.", "charges_tried": ["+3", "+2", "+1", "0", "−1"], "site": "6 of 6", "place_angstrom": [2.78, 3.29, 3.62], "bonds_of_the_Ti_that_was_there_in_r2scan": "O at 1.88, O at 1.90, O at 1.92, O at 1.98, O at 1.99, O at 2.13 Å", "the_host_cells_atoms_by_number_of_bonds_in_r2scan": {"O": {"2": 15, "3": 45, "4": 12}, "Ti": {"5": 8, "6": 23, "7": 5}}, "structure_before_relaxing_made_from_the_r2scan_host": {"lattice_angstrom": [[10.582, -0.169, -0.152], [-0.168, 10.951, 0.12], [-0.153, 0.122, 10.548]], "positions_angstrom": {"O1": [-0.01, 3.15, 8.22], "O2": [9.37, 5.27, 8.88], "O3": [4.66, -0.02, 1.69], "O4": [3.52, 3.83, 6.7], "O5": [1.16, 2.45, 2.52], "O6": [7.96, 3.39, 7.78], "O7": [9.93, 7.89, 6.51], "O8": [0.43, 7.26, 8.75], "O9": [1.83, 9.92, 9.15], "O10": [1.32, 9.81, 6.56], "O11": [4.61, 10.17, 10.16], "O12": [5.74, 5.97, 4.16], "O13": [5.62, 3.78, 8.56], "O14": [8.03, 3.57, 0.27], "O15": [0.67, 0.61, 4.63], "O16": [9.16, 1.46, 3.09], "O17": [7.42, 1.65, 5.21], "O18": [1.47, 5.74, 0.22], "O19": [4.72, 2.76, 0.78], "O20": [10.18, -0.33, 0.87], "O21": [1.76, 2.77, 5.14], "O22": [5.36, 8.09, 8.54], "O23": [0.26, 4.29, 3.61], "O24": [9.64, 9.71, 8.53], "O25": [5.68, 10.99, 4.35], "O26": [4.63, 3.5, 3.89], "O27": [6.1, 4.71, 1.46], "O28": [6.47, 1.17, 0.17], "O29": [2.71, 4.11, 1.88], "O30": [10.23, 8.82, 3.35], "O31": [8.55, 1.42, 9.38], "O32": [7.33, 10.29, 2.22], "O33": [3.77, 10.02, 7.43], "O34": [6.11, 7.77, 0.71], "O35": [7.59, 6.44, 2.45], "O36": [2.42, 8.8, 2.45], "O37": [0.41, 1.0, 9.59], "O38": [1.6, 11.02, 2.26], "O39": [7.51, 7.66, 5.13], "O40": [1.88, 4.78, 8.23], "O41": [8.64, 7.13, 0.03], "O42": [3.81, 5.35, 9.89], "O43": [2.73, 7.62, 7.74], "O44": [9.64, 6.5, 4.27], "O45": [8.19, 5.31, 6.35], "O46": [0.36, 5.3, 6.32], "O47": [4.0, 1.53, 8.75], "O48": [7.36, 9.68, 10.12], "O49": [9.75, 5.23, 1.09], "O50": [1.84, 1.57, 7.21], "O51": [6.51, 9.68, 6.74], "O52": [2.88, 5.04, 4.55], "O53": [3.11, 10.13, 4.9], "O54": [6.7, 5.86, 9.69], "O55": [5.56, 5.92, 6.8], "O56": [6.58, 1.99, 2.82], "O57": [8.51, 10.13, 4.84], "O58": [3.34, 1.38, 3.77], "O59": [4.65, 8.32, 5.73], "O60": [1.79, 7.45, 5.09], "O61": [7.66, 7.31, 7.89], "O62": [5.93, 3.48, 5.94], "O63": [0.57, 8.12, 0.8], "O64": [5.29, 8.68, 2.81], "O65": [2.96, 7.82, 10.3], "O66": [0.15, 3.09, 0.41], "O67": [2.66, 1.29, 0.13], "O68": [7.97, 4.11, 4.16], "O69": [9.87, 2.75, 5.64], "O70": [4.68, 1.25, 6.09], "O71": [1.31, 6.26, 2.64], "O72": [4.0, 6.35, 1.9], "Ti73": [6.78, 5.05, 8.0], "Ti74": [7.83, 5.43, 0.76], "Ti75": [2.17, 0.76, 5.47], "Ti76": [6.95, 7.91, 9.56], "Ti77": [10.16, 6.58, 10.28], "Ti78": [2.37, 7.3, 1.41], "Ti79": [5.65, 1.98, 4.56], "Ti80": [6.58, 2.72, 1.18], "Ti81": [0.74, 4.36, 1.75], "Ti82": [4.63, 4.91, 5.28], "Ti83": [11.09, 9.3, 1.92], "Ti84": [7.84, 5.87, 4.22], "Ti85": [0.95, 1.36, 0.87], "Ti86": [4.27, 4.63, 0.94], "Ti87": [-0.04, 2.32, 4.13], "Ti88": [3.79, 9.01, 8.99], "Ti89": [0.86, 6.01, 4.39], "Ti90": [5.02, 10.27, 5.98], "Ti91": [7.78, 0.33, 3.63], "Ti92": [4.69, 2.73, 7.41], "Ti93": [8.13, 3.26, 5.85], "Ti94": [9.2, 3.14, 9.23], "Ti95": [3.24, 10.59, 3.04], "Ti96": [9.7, 6.07, 7.18], "Ti97": [6.29, 7.83, 6.63], "Ti98": [9.21, 8.47, 4.88], "Ti99": [4.68, 1.02, -0.04], "Ti100": [2.35, 6.23, 9.11], "Ti101": [1.21, 3.59, 6.98], "Ti102": [0.48, 9.05, 8.02], "Ti103": [9.09, -0.21, 9.76], "Ti104": [2.06, 0.79, 8.9], "Ti105": [2.75, 8.54, 6.1], "Ti106": [5.65, 6.99, 2.47], "Ti107": [5.99, 9.63, 1.24], "Re108": [2.78, 3.29, 3.62]}}, "gap_in_hse06_ev": 4.19, "gap_in_r2scan_ev": 2.93, "levels": [{"charges": "+3/+2", "above_valence_edge_in_hse06_ev": 2.18, "below_conduction_edge_in_hse06_ev": 2.0, "above_valence_edge_in_r2scan_ev": 1.57}, {"charges": "+2/+1", "above_valence_edge_in_hse06_ev": 2.52, "below_conduction_edge_in_hse06_ev": 1.66, "above_valence_edge_in_r2scan_ev": 1.95}, {"charges": "+1/0", "above_valence_edge_in_hse06_ev": 3.12, "below_conduction_edge_in_hse06_ev": 1.06, "above_valence_edge_in_r2scan_ev": 2.31}, {"charges": "0/−1", "above_valence_edge_in_hse06_ev": 3.47, "below_conduction_edge_in_hse06_ev": 0.72, "above_valence_edge_in_r2scan_ev": 2.68}], "vertical_levels": [{"from_charge": "+3", "to_charge": "+2", "above_valence_edge_in_hse06_ev": 3.16, "below_conduction_edge_in_hse06_ev": 1.02}, {"from_charge": "+2", "to_charge": "+3", "above_valence_edge_in_hse06_ev": 1.07, "below_conduction_edge_in_hse06_ev": 3.12}, {"from_charge": "+2", "to_charge": "+1", "above_valence_edge_in_hse06_ev": 3.65, "below_conduction_edge_in_hse06_ev": 0.54}, {"from_charge": "+1", "to_charge": "+2", "above_valence_edge_in_hse06_ev": 1.43, "below_conduction_edge_in_hse06_ev": 2.76}, {"from_charge": "0", "to_charge": "+1", "above_valence_edge_in_hse06_ev": 2.08, "below_conduction_edge_in_hse06_ev": 2.1}, {"from_charge": "0", "to_charge": "−1", "above_valence_edge_in_hse06_ev": 4.17, "below_conduction_edge_in_hse06_ev": 0.02}, {"from_charge": "−1", "to_charge": "0", "above_valence_edge_in_hse06_ev": 2.73, "below_conduction_edge_in_hse06_ev": 1.46}], "u_by_charge_in_hse06_ev": {"+2": 0.34, "+1": 0.6, "0": 0.35}, "states_in_hse06": [{"charge": "+3", "unpaired_electrons": 0, "lowest_of_the_charges_tried_at_fermi_levels": "below 2.18 eV", "formation_energy_in_r2scan_ev": 0.56, "correction_included_in_hse06_ev": 0.56, "bonds_of_the_added_Re": "O at 1.76, O at 1.80, O at 1.84, O at 1.87, O at 1.92, O at 2.04 Å", "unpaired_electrons_tried_in_either_method": [0], "starts": {"HSE06": 1, "r²SCAN": 7}, "largest_force_ev_per_angstrom": 0.015, "relaxed_positions_of_atoms_that_moved_over_0.15_angstrom": {"O4": [3.68, 3.92, 6.63], "O5": [1.31, 2.42, 2.64], "O10": [1.25, 9.66, 6.48], "O21": [1.9, 2.77, 5.03], "O26": [4.78, 3.6, 3.89], "O36": [2.4, 8.63, 2.43], "O38": [1.73, 10.9, 2.3], "O52": [3.0, 4.9, 4.39], "O58": [3.7, 1.65, 3.51], "O60": [1.88, 7.29, 5.08], "O64": [5.01, 8.79, 2.78], "O66": [0.16, 3.0, 0.55], "Ti75": [1.97, 0.35, 5.7], "Ti78": [2.32, 7.17, 1.29], "Ti82": [4.79, 4.92, 5.4], "Ti95": [3.36, 10.16, 2.91], "Ti101": [1.02, 3.55, 7.03], "Ti106": [5.55, 7.12, 2.48], "Ti107": [6.01, 9.77, 1.17]}}, {"charge": "+2", "unpaired_electrons": 1, "carriers": "on or beside the defect", "lowest_of_the_charges_tried_at_fermi_levels": "above 2.18 eV and below 2.52 eV", "formation_energy_in_r2scan_ev": 2.13, "correction_included_in_hse06_ev": 0.32, "bonds_of_the_added_Re": "O at 1.87, O at 1.88, O at 1.88, O at 1.89, O at 1.89, O at 2.02 Å", "atoms_with_most_spin": [{"atom": "Re108", "spin": 0.7}], "unpaired_electrons_tried_in_either_method": [1], "starts": {"HSE06": 1, "r²SCAN": 8}, "largest_force_ev_per_angstrom": 0.014, "relaxed_positions_of_atoms_that_moved_over_0.15_angstrom": {"O4": [3.66, 3.83, 6.63], "O5": [1.29, 2.44, 2.65], "O23": [0.1, 4.29, 3.55], "O36": [2.4, 8.63, 2.44], "O38": [1.73, 10.9, 2.32], "O58": [3.42, 1.52, 4.06], "O64": [5.01, 8.78, 2.77], "O66": [0.15, 3.0, 0.54], "O70": [4.94, 1.25, 6.22], "Ti78": [2.3, 7.17, 1.3], "Ti82": [4.75, 4.9, 5.38], "Ti95": [3.36, 10.15, 2.95]}}, {"charge": "+1", "unpaired_electrons": 2, "carriers": "on or beside the defect", "lowest_of_the_charges_tried_at_fermi_levels": "above 2.52 eV and below 3.12 eV", "formation_energy_in_r2scan_ev": 4.08, "correction_included_in_hse06_ev": 0.13, "bonds_of_the_added_Re": "O at 1.94, O at 1.96, O at 1.96, O at 1.99, O at 2.02, O at 2.02, O at 2.15 Å", "atoms_with_most_spin": [{"atom": "Re108", "spin": 1.36}, {"atom": "O21", "spin": 0.12, "from_the_added_atom_angstrom": 1.9, "bonds": "Re at 1.94, Ti at 2.04, Ti at 2.06, Ti at 2.20 Å"}, {"atom": "O29", "spin": 0.1, "from_the_added_atom_angstrom": 2.0, "bonds": "Ti at 1.88, Ti at 1.98, Re at 1.99 Å"}], "other_minima": [{"uncorrected_energy_over_this_in_hse06_ev": 0.16, "unpaired_electrons": 2}, {"uncorrected_energy_over_this_in_hse06_ev": 0.46, "unpaired_electrons": 0}], "unpaired_electrons_tried_in_either_method": [0, 2], "starts": {"HSE06": 3, "r²SCAN": 12}, "largest_force_ev_per_angstrom": 0.03, "relaxed_positions_of_atoms_that_moved_over_0.15_angstrom": {"O21": [1.78, 2.71, 5.29], "O23": [0.61, 4.23, 3.65], "O26": [4.5, 3.45, 3.94], "O58": [3.17, 1.42, 3.77], "Re108": [2.56, 3.34, 3.63]}}, {"charge": "0", "unpaired_electrons": 1, "carriers": "on or beside the defect", "lowest_of_the_charges_tried_at_fermi_levels": "above 3.12 eV and below 3.47 eV", "formation_energy_in_r2scan_ev": 6.39, "bonds_of_the_added_Re": "O at 1.96, O at 1.98, O at 2.01, O at 2.02, O at 2.03, O at 2.09, O at 2.12 Å", "atoms_with_most_spin": [{"atom": "Re108", "spin": 0.81}, {"atom": "Ti81", "spin": -0.12, "from_the_added_atom_angstrom": 2.6, "bonds": "O at 1.94, O at 2.01, O at 2.05, O at 2.05, O at 2.08, O at 2.11, O at 2.15 Å"}], "other_minima": [{"uncorrected_energy_over_this_in_hse06_ev": 0.39, "unpaired_electrons": 3}], "unpaired_electrons_tried_in_either_method": [1, 3], "starts": {"HSE06": 2, "r²SCAN": 11}, "largest_force_ev_per_angstrom": 0.039, "relaxed_positions_of_atoms_that_moved_over_0.15_angstrom": {"O21": [1.79, 2.73, 5.3], "O23": [0.53, 4.21, 3.74], "O26": [4.47, 3.48, 3.96], "O29": [2.81, 4.02, 1.67], "O58": [3.15, 1.44, 3.71], "Ti81": [0.9, 4.36, 1.73], "Re108": [2.48, 3.41, 3.58]}}, {"charge": "−1", "unpaired_electrons": 0, "carriers": "on or beside the defect", "lowest_of_the_charges_tried_at_fermi_levels": "above 3.47 eV", "formation_energy_in_r2scan_ev": 9.07, "correction_included_in_hse06_ev": -0.08, "bonds_of_the_added_Re": "O at 2.00, O at 2.02, O at 2.05, O at 2.05, O at 2.07, O at 2.07, O at 2.09 Å", "other_minima": [{"uncorrected_energy_over_this_in_hse06_ev": 0.03, "unpaired_electrons": 2, "carriers": "some trapped elsewhere in the film"}, {"uncorrected_energy_over_this_in_hse06_ev": 0.17, "unpaired_electrons": 4, "carriers": "some trapped elsewhere in the film"}], "unpaired_electrons_tried_in_either_method": [0, 2, 4], "starts": {"HSE06": 3, "r²SCAN": 13}, "largest_force_ev_per_angstrom": 0.037, "relaxed_positions_of_atoms_that_moved_over_0.15_angstrom": {"O5": [1.06, 2.46, 2.39], "O21": [1.76, 2.75, 5.36], "O23": [0.52, 4.21, 3.74], "O26": [4.42, 3.43, 3.99], "O29": [2.79, 4.02, 1.65], "O48": [7.45, 9.66, 9.98], "O58": [3.1, 1.41, 3.73], "Ti81": [0.9, 4.37, 1.71], "Ti95": [3.08, 10.67, 3.04], "Ti107": [5.89, 9.61, 1.41], "Re108": [2.41, 3.38, 3.57]}}]}